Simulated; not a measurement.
{"formula": "Na3Sr(O2)4", "space_group": "Fmmm", "property": "orbital make-up of the electronic states", "method": {"name": "r²SCAN, with Löwdin's projections of the states", "program": "our DFT code", "known_error": "In our tests on 61 crystals, our DFT code and VASP agreed within 0.05 eV on a centre and 1 point on a share nine times in ten, but another choice of orbitals often changes a share by 10 to 60% of itself, and typically moves a centre by 0.1 eV, or by 0.3 for an early metal's d and 0.7 for a metal's p."}, "notes": ["Our DFT code projects the states on free atoms' orbitals, made orthogonal by Löwdin's method, and our own script averages over energy, so counts and shares are approximate.", "A shell's centre is the mean energy of the middle 80% of its filled states, over all its element's atoms, and its marks are the means around their 10% and 90% points. Its count includes its share of the bonds, so a formally empty shell has one too.", "What a shell has below the lowest energy that is counted, as in the 2s bands of N, O and F, is left out, so its count can be short.", "Energies are from the Fermi level, and states are counted down to −12 eV. A shell may have gaps between its marks, so its centre is a mean and needn't be a level. Weight in a distant band can pull a mark far out, and the centre too.", "Densities of states are of both spins, and are converged to about 5%, except beside narrow peaks and in dips. Those at the Fermi level are averaged over about 0.1 eV, so beside a steep edge they take in its tail.", "The rest of the states lies in shells that aren't named, such as most elements' outer s, or in no orbital, as between the atoms. Most metals' empty p shells aren't projected on, so their neighbours' counts and shares take in part of that weight.", "The empty d shell of Sr is projected on for the shares, and not for the counts.", "The d shell of Sr is wide enough to take in part of the neighbours' states, so its weight at the Fermi level can be too high.", "The remaining notes are on the crystal's structure and ground state.", "r²SCAN can give a metal moments that are too large, or that the real one lacks, and can choose the wrong order."], "caution": "The crystal's structure or ground state is in some doubt; see the notes after the results.", "structure": {"cell": {"a": 7.977, "b": 8.421, "c": 9.552}, "sites": [["Na", "4a", 0, 0, 0], ["Na", "8f", 0.25, 0.25, 0.25], ["Sr", "4b", 0, 0, 0.5], ["O", "16m", 0, 0.081, 0.2454], ["O", "16o", 0.2401, 0.1687, 0]], "relaxed_in": "r²SCAN", "starting_structure": "a calculated one from the Alexandria database"}, "values": {"filled_shells": {"O 2p": {"electrons_per_atom": 4.4, "centre_eV": -4.22, "lower_mark_eV": -6.8, "upper_mark_eV": -0.6}}, "states_at_the_fermi_level_per_eV_per_atom": 0.54, "mean_states_per_eV_per_atom_in_ranges_from_the_fermi_level": {"−1.5 to 0 eV": 0.59, "−0.3 to 0 eV": 0.52, "0 to 0.3 eV": 0.49, "0 to 1.5 eV": 0.17}, "shares_at_the_fermi_level_percent": {"O 2p": 96, "Sr 4d": 1, "the rest": 3}, "states_at_the_fermi_level_per_eV_per_atom_of_its_element": {"Sr 4d": 0.074, "O 2p": 0.77}}, "ground_state": {"method": "r²SCAN", "program": "our DFT code", "energy_above_hull_meV_per_atom": 46, "magnetic_order": "ferromagnetic"}, "notes_on_the_results": {"notes": ["Within 1.5 eV of the Fermi level the density of states, per eV and atom and averaged over about 0.1 eV, is highest (0.84) at −0.90 eV. It stays above half of that from −1.83 to +0.23 eV, which reaches beyond those 1.5 eV. Within 1.5 eV of the Fermi level it is lowest (0.000) at the upper end of that range.", "The remaining notes are on the crystal's structure and ground state.", "The crystal's O₂ or O₃ groups have unpaired electrons, which r²SCAN spreads into a band. The superoxides of K, Rb and Cs are really insulators (Kováčik et al., 2012, arXiv:1206.1423), and this crystal may well be one too."]}, "run_times": {"this_property": ["Our DFT code, r²SCAN single point with density of states, 2 runs (12 atoms, 8×8×8 k-mesh, 14×14×14 k-mesh for the density of states, spin-polarised): 70 s to 1.9 min each on 16 vCPUs (Intel Xeon).", "Of these, the runs added for the analysis of the shells (methods run: r²SCAN) used 31 vCPU-minutes.", "Of these, the runs added for the analysis of the Fermi level (methods run: r²SCAN) used 19 vCPU-minutes.", "A calculation may also rest on runs that weren't added for it."]}}